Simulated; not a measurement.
{"material": "amorphous Ge₃₅As₁₇Te₄₈", "nominal_atomic_percent": {"As": 17.0, "Ge": 35.0, "Te": 48.0}, "how_its_cells_were_made": "A learned potential (a NEP) cooled 6 melts of about 100 atoms (starting temperature 1200 K) at 0.7 K/ps, under 0.3 GPa, and another, PET-MAD, annealed them. VASP, in r²SCAN+rVV10 without spin, then relaxed each glass's atoms and volume at 0 K. The melts were cooled under a load, which was chosen to bring six trial glasses near their measured densities. So fast a quench leaves more disorder than a real glass has, and the composition may really crystallise or unmix.", "cells": 6, "density": {"method": "The volume that VASP's r²SCAN+rVV10 gave after the learned potential's quench.", "known_error": "It was about 4% under the measured density in 32 chalcogenide glasses and films.", "g_per_cm3": 5.35}, "thermal_conductivity": {"method": "Calculated by the harmonic theory of Allen and Feldman, in r²SCAN+rVV10 without spin, by our plane-wave PAW DFT code. That relaxed each cell's atoms again at its volume, to 0.003 eV/Å, and found its force constants by perturbation theory, at 300 eV and Γ. They were interpolated to 4×4×4 wavevectors, with the long-ranged forces of the Born charges. Those forces are left out in cells 1, 3, 4, 5 and 6, where the filled and empty levels at that k-point, which may be a defect's, lie within 0.5 eV, and the levels there are smeared by 0.05 eV. A mode's diffusivity sums its couplings to the others by the heat flux, and we gave that sum's delta function a Gaussian's standard deviation of 0.31 to 0.34 meV, which is four spacings of the lower half of the modes. The modes have Bose–Einstein statistics, and the structure is frozen at every temperature. Anharmonicity, the long free paths of sound waves, any electrons' heat and a film's interfaces are left out.", "known_error": "It usually reads low, and it failed its check on changes. For about 35 chalcogenide glasses and films at room temperature, it gave a median of about 0.75 of the measured value, and 0.6 to 1.15 for eight in ten. Most bulk selenides read about 0.7, as did Ge₂Sb₂Te₅, the best-measured film, while one laboratory's films and two Te-rich glasses mostly read high. It followed the changes among bulk Ge–Ga–Se glasses, but among like tellurides it did worse than assuming none. Other temperatures are unchecked, and many such glasses soften or crystallise below 600 K.", "numerical_tests": "In tests on about ten chalcogenide cells, another k-point moved the value at 300 K by up to 4%, and the recommended 500 eV by about 1% at most. Leaving out the Born charges' forces lowered it by 2 to 6%. VASP's force constants, with our own sum, gave 7% more in one cell. Twice the atoms moved GeSe₂'s by −1 ± 3%.", "cautions": ["Some of these results are doubtful; see the notes after them."], "at_300_k_w_per_m_k": 0.149, "its_standard_error_over_the_cells": 0.004, "by_cell_at_300_k_w_per_m_k": {"1": 0.152, "2": 0.15, "3": 0.132, "4": 0.156, "5": 0.153, "6": 0.153}, "thermal_diffusivity_at_300_k_mm2_per_s": 0.115, "by_temperature_w_per_m_k": {"100 K": 0.139, "150 K": 0.145, "200 K": 0.147, "250 K": 0.149, "300 K": 0.149, "400 K": 0.15, "500 K": 0.15, "600 K": 0.15}, "notes_on_the_results": {"cautions": ["In cell 1, some interpolated modes away from Γ are imaginary, and are left out."]}}, "minimum_thermal_conductivity": {"method": "Cahill and Pohl's formula, for comparison, with the speeds of sound from Voigt's averages of VASP's r²SCAN+rVV10 elastic constants. For those a learned potential proposed how the ions follow a strain.", "known_error": "It reads high. For about 35 chalcogenides, the value at 300 K was a median 1.3 times the measured one, and 1.1 to 2.1 for eight in ten. Such cells' Young's moduli average about 14% under the measured ones, so the speeds are probably a little low.", "longitudinal_and_transverse_speeds_km_per_s": [2.46, 1.37], "at_300_k_w_per_m_k": 0.29, "at_high_temperature_w_per_m_k": 0.29}, "thermodynamics": {"method": "Our harmonic sums over the same r²SCAN+rVV10 modes of our DFT code, at constant volume.", "known_error": "They weren't checked against measurements. They leave out anharmonicity, expansion, the glass transition and the configurational entropy.", "heat_capacity_j_per_g_k": {"100 K": 0.19, "150 K": 0.219, "200 K": 0.232, "250 K": 0.238, "300 K": 0.242, "400 K": 0.246, "500 K": 0.248, "600 K": 0.249}, "vibrational_entropy_at_300_k_j_per_k_and_mole_of_atoms": 44.3, "zero_point_energy_mev_per_atom": 22.5}, "vibrations": {"method": "Our sums over the same harmonic r²SCAN+rVV10 modes and Allen–Feldman diffusivities of our DFT code, with the cells pooled. A participation ratio is 1 where all atoms share a mode's energy equally.", "known_error": "They weren't checked against measurements. In four cells of various glasses, VASP's wavenumbers agreed within about 5 cm⁻¹ (root mean square). So small a cell describes the lowest band poorly, and overstates a localised mode's participation ratio.", "columns": ["per cent of the modes", "their mean diffusivity in mm²/s", "per cent of the conductivity at 300 K", "their mean participation ratio at Γ", "per cent of the infrared intensity at Γ, by the Born charges of cell 2"], "by_wavenumber_per_cm": {"0 to 20": [2.0, 0.586, 10.6, 0.28, 0.7], "20 to 40": [9.3, 0.3, 25.1, 0.43, 5.3], "40 to 60": [13.6, 0.21, 25.6, 0.43, 7.6], "60 to 80": [14.3, 0.153, 19.5, 0.45, 8.2], "80 to 100": [10.5, 0.094, 8.7, 0.39, 9.4], "100 to 120": [5.0, 0.044, 1.9, 0.2, 8.2], "120 to 140": [6.1, 0.036, 1.9, 0.18, 13.0], "140 to 160": [6.4, 0.035, 1.9, 0.18, 12.2], "160 to 180": [7.1, 0.025, 1.5, 0.14, 10.7], "180 to 200": [6.1, 0.016, 0.8, 0.11, 7.3], "200 to 220": [7.4, 0.02, 1.2, 0.12, 8.4], "220 to 240": [6.5, 0.014, 0.8, 0.1, 6.4], "240 to 260": [3.9, 0.008, 0.3, 0.07, 2.0], "260 to 280": [1.4, 0.004, 0.0, 0.05, 0.7], "280 to 300": [0.3, 0.0, 0.0, 0.03, 0.0]}}, "run_times": ["r²SCAN+rVV10 relaxation, perturbation theory and Allen–Feldman sums in our DFT code, 5 runs (97 to 103 atoms): 841 to 1,217 s each on 16 vCPUs (AMD EPYC).", "r²SCAN+rVV10 relaxation, perturbation theory with a field and Allen–Feldman sums in our DFT code (103 atoms): 3,082 s on 16 vCPUs (AMD EPYC)."]}